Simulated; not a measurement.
{"formula": "LaAuSnTe3", "space_group": "Cmcm", "property": "relaxed structure and formation energy", "method": {"name": "r²SCAN+rVV10", "program": "dft"}, "notes": ["A learned potential took the relaxation's first steps, and DFT finished it. No distortion of lower symmetry was looked for, except any that an order of spins or orbitals brings, so the crystal may be unstable against one.", "The values with spin–orbit coupling rest on a further run, with no atom moved. All the others leave it out.", "The hull is built from a list of measured and predicted phases of these elements, in the same method. Most of those were relaxed by a learned potential and then loosely by DFT, which in a few left the potential's cell as it was.", "In our tests the cohesive energies of 22 transition metals missed by 0.4 eV per atom on average, and a compound carries its elements' errors in proportion.", "A label such as Te1 counts that element's sites, in the structure's order.", "The formation energy is relative to double hcp La, fcc Au, grey Sn and trigonal Te.", "Our list of phases has no other structure of this formula, so none was compared.", "Without spin–orbit coupling, a narrow gap in r²SCAN+rVV10 of a compound of Sb, Te, Hg or Tl can be too wide as well as too narrow."], "caution": "Some of these results are doubtful; see the notes after them.", "values": {"formation_energy_eV_per_atom": -0.815, "energy_above_hull_meV_per_atom": 104, "cohesive_energy_eV_per_atom": 3.99, "band_gap_eV": 0.36, "gap_is_direct": false, "least_direct_gap_eV": 1.01, "density_g_per_cm3": 7.55, "volume_Å3_per_atom": 30.68, "magnetic_order": "none", "formation_energy_with_spin_orbit_eV_per_atom": -0.806, "band_gap_with_spin_orbit_eV": 0.28, "least_direct_gap_with_spin_orbit_eV": 0.9, "dimensions_of_bonding": 3, "is_polar": false, "nearest_neighbours_Å": {"Au–Te": 2.79, "La–Te": 3.2, "Sn–Te": 3.2}, "neighbours": {"La": "6 Te (2 at 3.20 and 4 at 3.23 Å) and 4 Au at 3.62 Å [LaTe₆ octahedron, angles 84 to 96°]", "Au": "4 Te (2 at 2.79 and 2 at 2.82 Å) and 4 La at 3.62 Å [AuTe₄ tetrahedron, angles 96 to 115°]", "Sn": "6 Te (4 at 3.20 and 2 at 3.39 Å) [SnTe₆ trigonal prism]", "Te1": "2 Au at 2.82 Å (100° apart), 2 La at 3.20 Å and 2 Sn at 3.39 Å", "Te2": "1 Au at 2.79 Å, 2 Sn at 3.20 Å and 2 La at 3.23 Å"}, "shortest_distances_of_other_pairs_Å": {"Au–Sn": 3.69}, "lowest_mixture_of_other_formulas": [{"formula": "LaTe2", "space_group": "P4bm", "share_of_atoms": 0.5, "formation_energy_eV_per_atom": -1.642, "structure_is_from": "the Materials Project"}, {"formula": "AuSnTe", "space_group": "P2_13", "share_of_atoms": 0.5, "formation_energy_eV_per_atom": -0.196, "structure_is_by_analogy": true}], "energy_above_that_mixture_meV_per_atom": 104}, "structure": {"cell": {"a": 4.336, "b": 14.799, "c": 11.475}, "sites": [["La", "4a", 0, 0, 0], ["Au", "4c", 0, 0.474, 0.25], ["Sn", "4c", 0, 0.7724, 0.25], ["Te", "4c", 0, 0.0961, 0.25], ["Te", "8f", 0, 0.3478, 0.0694]], "relaxed_in": "r²SCAN+rVV10", "before_relaxation": {"source": "a calculated one from the Open Quantum Materials Database", "space_group": "Cmcm", "cell": {"a": 4.356, "b": 14.956, "c": 11.491}, "sites": [["La", "4a", 0, 0, 0], ["Au", "4c", 0, 0.473, 0.25], ["Sn", "4c", 0, 0.772, 0.25], ["Te", "4c", 0, 0.0962, 0.25], ["Te", "8f", 0, 0.3477, 0.0677]]}}, "notes_on_the_results": {"notes": ["With a gap as narrow as this crystal's, r²SCAN+rVV10 can put the wrong valley lowest, as it does in Ge.", "Through its 6 Te, La shares edges with 2 La, 4 Au and 2 Sn, and corners with 2 La (La–Te–La 127°) and 8 Sn. Through its 4 Te, Au shares edges with 4 La and 3 Sn, and corners with 2 Au (Au–Te–Au 100°) and 2 Sn. Through its 6 Te, Sn shares faces with 2 Sn, edges with 2 La and 3 Au, and corners with 8 La and 2 Au.", "No moments survive from a start with parallel spins.", "The band gap is indirect, from a point near k = (0.13, 0, 0) to the zone-boundary point k = (0.5, 0.5, 0). The least direct gap lies at the zone-boundary point k = (0.5, 0.5, 0). Here k is in the reciprocal axes of the conventional cell."], "on_the_method": {"known_error": "On compounds with a large volume per atom in our tests, it missed measured formation enthalpies by 0.06 eV per atom and volumes by 1.7% on average. Its competing phases and elements may have used any of our builds. Put on one zero, their energies agreed within 0.13 meV per atom in nine of ten, but about one magnetic run in fifty ended in another state."}}, "run_times": {"relaxation_and_ground_state": ["The learned potential PET-MAD, first guess at the structure, which DFT may not use (12 atoms): 12 s on 4 vCPUs (AMD EPYC).", "r²SCAN+rVV10 single point, 2 runs (12 atoms): 13 s (48 k-points) and 25 s (24 k-points, spin-polarised) on 4 vCPUs (AMD EPYC).", "r²SCAN+rVV10 single point (12 atoms, 160 k-points): 9 s on 16 vCPUs (AMD EPYC).", "r²SCAN+rVV10 relaxation, 2 runs (12 atoms): 11 s (120 k-points, 2 steps) and 21 s (81 k-points, 8 steps) on 16 vCPUs (AMD EPYC).", "r²SCAN+rVV10 single point with band energies, 2 runs (12 atoms, 80 k-points): 8 s (bands at 21 k-points) and 21 s (bands at 83 k-points) on 16 vCPUs (AMD EPYC).", "r²SCAN+rVV10+SOC single point with band energies (12 atoms, 48 k-points, bands at 12 k-points): 17 s on 16 vCPUs (AMD EPYC).", "Together these used 27 vCPU-minutes."]}}